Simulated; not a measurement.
{"property": "adsorption energy", "adsorbate": "Cl", "adsorbate_name": "chlorine atom", "adsorbate_formula": "Cl", "surface": "bare bixbyite In₂O₃(111)", "series": ["Adsorption of single atoms on bare bixbyite In₂O₃(111), changing the element", "Adsorption of Cl on bare oxides, changing the oxide", "Adsorption of Cl on bixbyite In₂O₃(111), changing how the surface is ended"], "definition": "The energy of the slab with one adsorbate, less those of the relaxed clean slab and the free adsorbate, so that a negative one means binding. It has no zero-point, thermal or spin–orbit term.", "method": "Plane-wave PAW DFT, with a dipole correction and Gaussian smearing of 0.01 eV, extrapolated to none. r²SCAN+rVV10 relaxed the slabs at a cutoff of 570 eV with the Γ point. rev-vdW-DF2, RPBE-D3, HSE06-D3 and ωB97M-V are self-consistent single points on those structures, at 510 eV (570 for ωB97M-V). D3 is the dftd3 library's, with zero damping for RPBE and Becke–Johnson damping for HSE06. The free adsorbate is in a box, at Γ. The DFT code's cutoffs are the middle of a smooth edge, and its single points have its search for lower electronic states. Its runs with the adsorbate are spin-polarised, with the total moment held.", "slab": "The slab was cut from the bulk crystal, with 3 trilayers, of which the lowest is held. Its back is bare and relaxed. Its cell has 72 O and 48 In, and one adsorbate on one side, which is 0.56 per nm².", "search": "The learned potential PET-MAD with D3 proposed poses from 64 starts and 8 further moves. DFT took a few steps in 10 trials, and went on to relax 4. The search didn't look for reactions with the surface or for sites beneath it, which may lie lower. Starts were put in contact, so a barrier may lie between the gas and a structure here.", "known_errors": "Against 25 measured energies of small molecules on bare MgO, TiO₂ and ZnO, r²SCAN+rVV10 passed our check. It missed them by 0.12 eV on average (20% of their mean), always binding too strongly, and changes between like cases by 0.08 eV (23%). The other methods' errors in the energies were 9% in rev-vdW-DF2, 17% in RPBE-D3, 24% in HSE06-D3 and 19% in ωB97M-V. None of those adsorbates had Cl, so this case counts as unchecked. In 76 adsorptions of molecules on silicon and, less often, its oxide and nitride, mostly weak ones, the mean differences from our values corrected to CCSD(T) were 8% (0.05 eV) for r²SCAN+rVV10, 10% for rev-vdW-DF2, 12% for ωB97M-V, 15% for RPBE-D3 and 17% for HSE06-D3. In 70 random cases, two searches that were at least as thorough as this one differed by over 0.05 eV in five (by up to 1.2 eV, or about 50%), and in a sixth only one of them found a minimum with the molecule whole. So a lower structure is missed in a few per cent or more. In 25 cases, 1.3 to 2 times the area moved the energy by 0.02 eV on average (1%), and 0.19 at most. In 27 cases on nine crystalline faces, a slab half as thick again moved it by 0.01 eV on average (1%) and 0.08 at most, but on rutile TiO₂(110) the thickness moved it by up to 0.3 eV (12%).", "adsorption_energy_eV": {"r²SCAN+rVV10": -2.12, "rev-vdW-DF2": -1.84, "RPBE-D3": -1.69, "HSE06-D3": -1.94, "ωB97M-V": -1.85}, "the_same_from_half_of_Cl2_eV": {"r²SCAN+rVV10": -0.81, "rev-vdW-DF2": -0.43, "RPBE-D3": -0.39, "HSE06-D3": -0.63, "ωB97M-V": -0.6}, "in_r²SCAN+rVV10": {"geometry": {"about": "A bond here is a distance within 0.4 Å of the sum of two covalent radii, or 0.3 Å with H.", "binding": "It is bonded to 2 In of the surface.", "bonds_to_the_surface": {"adsorbate Cl to surface In (which had bonds to 5 O)": {"ang": [2.64, 2.75], "bond_index_ICOBI": [0.42, 0.36]}}, "height_of_its_lowest_Cl_over_the_outermost_O_ang": 0.87, "largest_move_in_the_slab_but_for_H_ang": {"In": 0.24}, "shortest_distance_to_its_periodic_images_ang": 14.32}, "parts_of_the_energy_eV": {"straining_the_slab": 1.21, "joining_the_two_in_those_shapes": -3.33}, "rVV10's_term_within_the_whole_eV": -0.17, "bader_charges_e": {"net_on_the_adsorbate's_atoms": -0.67, "at_its_closest_bonds_before_and_after": {"surface In (which had bonds to 5 O)": [1.89, 1.94]}}, "shift_of_the_vacuum_level_on_adsorption_eV": 0.17, "moments_muB": {"free_adsorbate": 1.0, "clean_slab": 0.0, "slab_with_the_adsorbate": 1.0, "of_which_on_the_adsorbate_by_hirshfeld": 0.0, "largest_on_an_atom_of_the_slab": {"O": 0.77}}, "vibrations": {"about": "Harmonic and unscaled. The slab is fixed but for atoms bonded to the adsorbate (unless 6.5 or more times as heavy as their partner), so some modes are partly the slab's. The zero-point change is with all of it fixed. The adsorbed list has only modes with over 12% of their kinetic energy on the adsorbate. Modes against the surface are rough, and those under 100 cm⁻¹ aren't listed.", "adsorbed_per_cm": [226], "change_of_zero_point_energy_on_adsorption_eV": 0.03}, "structure": {"about": "In Å, from the slab's nearest atom, with z along the outward normal.", "cell_ang": [[14.324, 0.0, 0.0], [-7.162, 12.405, 0.0], [0.0, 0.0, 25.0]], "adsorbate": ["Cl -1.80 -0.93 1.69"], "nearest_atoms_of_the_slab": ["In 0.00 0.00 0.00", "In -3.67 -0.17 -0.17", "O -1.80 0.59 -0.93", "O -3.36 -2.38 -0.68", "In -1.60 -3.46 -0.45", "O -0.12 -1.91 -1.00", "O 1.73 -1.15 0.83", "O 0.01 2.08 0.50", "O -3.87 1.95 0.35", "O -5.54 -1.02 0.31"]}}, "orbital_levels_from_the_vacuum_eV": {"about": "A thin slab's edges differ from a thick crystal's, and may be those of either face. An empty level within 1.2 eV of the vacuum is left out.", "r²SCAN+rVV10": {"clean_slab_over_the_whole_zone": {"highest_filled": -6.5, "lowest_empty": -5.09}, "free_adsorbate": {"highest_filled": -8.41, "lowest_empty": -7.13}, "with_the_adsorbate_on_the_mesh": {"highest_filled": -6.68, "lowest_empty": -6.26, "shares_of_those_on_the_adsorbate": [0.0, 0.0]}}, "HSE06": {"clean_slab_over_the_whole_zone": {"highest_filled": -7.18, "lowest_empty": -4.79}, "free_adsorbate": {"highest_filled": -9.18, "lowest_empty": -6.64}, "with_the_adsorbate_on_the_mesh": {"highest_filled": -7.34, "lowest_empty": -5.67, "shares_of_those_on_the_adsorbate": [0.0, 0.0]}}}, "runs_below": "They are those on the slab with its adsorbate, and any that ran out of memory. The references' had like inputs, and are left out with their warnings. The first steps were stopped after six on purpose, which the DFT code can call a failure.", "run_times": ["search for poses with the learned potential PET-MAD-S 1.6.0 and D3 (121 atoms): 380 s on 16 vCPUs (Intel Xeon).", "r²SCAN+rVV10 first steps from several poses in the DFT code, 3 runs (121 atoms): 460 to 987 s each on 8 vCPUs (AMD EPYC).", "r²SCAN+rVV10 relaxation, 4 runs (121 atoms): 205 to 337 s each on 8 vCPUs (AMD EPYC).", "run in the DFT code that needed more memory: 169 s on 8 vCPUs (AMD EPYC).", "r²SCAN+rVV10 forces at displaced structures, for vibrations, in the DFT code (121 atoms): 756 s on 16 vCPUs (AMD EPYC).", "r²SCAN+rVV10 single point (121 atoms): 633 s on 8 vCPUs (AMD EPYC).", "rev-vdW-DF2 and RPBE single points (121 atoms): 295 s on 8 vCPUs (AMD EPYC).", "HSE06 single point (121 atoms): 28 s on one H200.", "ωB97M-V single point (121 atoms): 89 s on one H200."]}